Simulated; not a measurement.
{"formula": "Y6Bi3SbTe2", "space_group": "C2/m", "property": "optical response and colour of a metal", "method": {"name": "r²SCAN+rVV10", "program": "dft", "known_error": "In our tests on 21 metals, its reflectance near 633 nm missed the measured one by 4 percentage points in the median, but by 19 to 28 in copper, TiN and AuAl₂, and in an earlier test by 38 in VN."}, "notes": ["The spectrum is that of independent particles, without local fields or spin–orbit coupling. The free electrons' damping isn't calculated, but taken as 0.1 eV. The transitions between bands are smeared by 0.1 eV, and their lifetimes, which would smooth peaks and dips, are left out.", "A reflectance is a flat surface's at normal incidence, and the colour is that of its mirror reflection in daylight. They and ε are means over polarisations. The film is free-standing and has that mean ε, and the sunlight is AM1.5G. The sphere is far smaller than the wavelength, and a value for a range is a mean over photon energy.", "The lowest plasmon is taken as the first energy at which ε₁ rises through zero with an ε₂ under 2, or under 5 if that zero is sharp. The strongest peak of energy loss can lie far higher."], "structure": {"cell": {"a": 19.189, "b": 4.405, "c": 8.796, "beta": 103.2}, "sites": [["Y", "4i", 0.164, 0, 0.5788], ["Y", "4i", 0.1649, 0, 0.0857], ["Y", "4i", 0.4986, 0, 0.7445], ["Bi", "2a", 0, 0, 0], ["Bi", "4i", 0.3315, 0, 0.6667], ["Sb", "2c", 0, 0, 0.5], ["Te", "4i", 0.3328, 0, 0.1655]], "relaxed_in": "r²SCAN+rVV10", "starting_structure": "a calculated one from the Alexandria database"}, "values": {"unscreened_plasma_energy_of_free_electrons_eV": 3.79, "least_unscreened_plasma_energy_over_polarisations_eV": 3.74, "polarisation_of_plasmon_and_onset": "none, as they are those of the mean ε", "lowest_plasmon_eV": 1.01, "interband_onset_eV": null, "width_of_clear_window_above_plasmon_eV": 0.0, "reflectance_percent": {"450 nm": 38, "550 nm": 37, "633 nm": 34, "650 nm": 33}, "permittivity_at_633_nm": {"ε1": 10, "ε2": 7.5}, "interband_ε2": {"0.5 eV": 2.1, "0.75 eV": 0.56, "1 eV": 1.1, "1.25 eV": 3.9, "1.5 eV": 4.8, "2 eV": 7.7, "3 eV": 11, "5 eV": 9.6}, "colour_CIELAB": {"L*": 67, "a*": -2, "b*": -2, "C*": 2}, "sunlight_absorbed_by_an_opaque_piece_percent": 62, "daylight_through_a_10_nm_film_percent": 40, "width_of_hyperbolic_range_eV": 0.0, "absorption_of_a_small_sphere_in_water_um2_per_um3": {"400 to 700 nm": 11, "700 to 1350 nm": 9.1}, "mean_interband_ε2_from_800_to_2500_nm": 2.3}, "ground_state": {"method": "r²SCAN+rVV10", "program": "dft", "energy_above_hull_meV_per_atom": 6, "magnetic_order": "none"}, "notes_on_the_results": {"notes": ["The free electrons' plasma energy is 3.79 eV (3.8 along b, 3.8 along c and 3.7 perpendicular to the bc plane). With the transitions between bands, the lowest plasmon lies at 1.01 eV, where the mean ε₁ rises through zero and ε₂, with the free electrons' part, is 2.6. With such a loss a zero counts only if its width is under a fifth of its energy, and this one's width is 0.14 eV, which depends on the assumed damping.", "Up to 8 eV, the mean ε₂ of the transitions between bands has a local peak of 11 at 3.8 eV. It is already over 1 at 0.3 eV, the lowest energy that is looked at, so no onset is given. But it falls under 1 higher up. Counting only energies below 5 eV, it stays there longest from 0.63 eV, and that stretch ends at 0.99 eV. It is over 1 at the plasmon, so no clear window, in which it would stay under 1, opens there.", "Between 0.5 and 5 eV, a small sphere of it in water absorbs with its most prominent peak at 0.93 eV, where its cross-section for each volume is 41 μm² per μm³ and ε is −3.9 + 2.2i for the polarisation that absorbs most. By 5 eV that cross-section has risen further, to 51. The sphere's plasmon needs ε₁ near −3.5 and a small ε₂.", "From 4.78 eV to 4.88 eV, ε₁ is negative for one polarisation and positive for another. But to count as hyperbolic it has to be larger in size than ε₂ in both, and no such range is 0.05 eV wide. Within that stretch it comes nearest at 4.83 eV, where ε is −0.20 + 10i perpendicular to the bc plane and 0.26 + 10i along c."]}, "run_times": {"this_property": ["r²SCAN+rVV10 single point with independent-particle optics (12 atoms, 200 k-points, 100-point k-mesh for the optics, 208 bands, k·p interpolation between the k-points): 1.9 min on 16 vCPUs (Intel Xeon)."]}}